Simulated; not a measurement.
{"formula": "TlSbO3", "space_group": "P6_322", "property": "refractive index and optical absorption", "method": {"name": "r²SCAN+rVV10 by independent particles, moved to HSE06's gap, without excitons, local fields, phonons or spin–orbit coupling", "program": "dft", "known_error": "In our tests on 54 crystals with direct gaps over 1.2 eV, it missed the refractive index measured below the gap by 3% on average, while Abbe numbers were about a quarter too high, and absorption near the edge was often only half the measured."}, "notes": ["Local fields would lower the index and the absorption most for light polarised perpendicular to its layers. In our tests on four layered semiconductors, that index less the one within the layers was 0.2 to 0.6 too high, so a large birefringence may be half the real one, and a small one many times too small or of the wrong sign. If p, d or f levels of Tl and Sb form a band edge, spin–orbit coupling mixes them, which can brighten a weak or forbidden transition, though not one that parity forbids, and can shrink the spread between polarisations.", "The onsets share the error of HSE06's gap. In our tests on 31 oxides and halides of Zn, Cd, Ga, In, Ge, Sn or Sb, HSE06's gap was nearly always narrower than the measured one, by 0.55 eV on average.", "The remaining notes are on the crystal's structure and ground state.", "The gap in r²SCAN+rVV10 is typically 20 to 30% too narrow, by our tests."], "caution": "The crystal's structure or ground state is in some doubt; see the notes after the results.", "structure": {"cell": {"a": 5.323, "c": 14.025}, "sites": [["Tl", "4f", "1/3", "2/3", -0.0625], ["Sb", "2b", 0, 0, 0.25], ["Sb", "2c", "1/3", "2/3", 0.25], ["O", "12i", 0.0478, 0.3333, 0.171]], "relaxed_in": "r²SCAN+rVV10", "starting_structure": "a calculated one from the Materials Project"}, "values": {"refractive_index_at_long_wavelengths": 2.07, "electronic_permittivity": 4.3, "refractive_index_at_589_nm": 2.16, "refractive_index_at_589_nm_by_polarisation": {"across c": 2.17, "along c": 2.13}, "birefringence_at_long_wavelengths": 0.04, "birefringence_at_589_nm": 0.047, "abbe_number": 16, "onset_of_direct_absorption_at_1_per_μm_eV": 3.5, "onset_above_band_gap_eV": 0.27, "onset_of_direct_absorption_at_10_per_μm_eV": 3.78, "direct_absorption_at_589_nm_per_μm": 0, "efficiency_of_an_ideal_solar_cell_0.5_μm_thick_by_direct_absorption_percent": 1.2}, "ground_state": {"method": "r²SCAN+rVV10", "program": "dft", "energy_above_hull_meV_per_atom": 0, "magnetic_order": "none"}, "notes_on_the_results": {"notes": ["Every transition is moved up by 0.53 eV, which makes the least direct gap 3.26 eV, as in HSE06. The band gap in HSE06 is 3.23 eV, and without phonons nothing is absorbed between the two.", "The transition across r²SCAN+rVV10's least direct gap, at Γ, is forbidden or nearly so: its Kane energy 2|p|²/m is under 0.01 eV. The first transition at that point whose mean Kane energy is 1 eV or more lies 0.21 eV higher.", "Some polarisation reaches 1 per μm at 3.47 eV, and at 3.65 eV all of them do, a spread of 0.18 eV. By axis, it is first reached at 3.65 eV across c and 3.47 eV along c.", "Up to 10 eV, the mean ε₂, smoothed by 0.1 eV, has peaks of 6.8 at 5.2 eV, 4.7 at 5.8 eV, 4.8 at 6.7 eV and 2.9 at 8.5 eV.", "Spin–orbit coupling, which is left out, narrows the band gap by 0.08 eV, but hardly changes the least direct one.", "The remaining notes are on the crystal's structure and ground state.", "The crystal's relaxation moved far from the starting structure."]}, "run_times": {"this_property": ["HSE06 single point with band energies (20 atoms, 50 k-points, bands at 3 k-points): 56 s on 16 vCPUs (Intel Xeon 6975P-C).", "r²SCAN+rVV10 single point with independent-particle optics (20 atoms, 54 k-points, 162 bands, k·p interpolation between the k-points): 74 s on 4 vCPUs (Intel Xeon).", "r²SCAN+rVV10 single point with independent-particle optics (20 atoms, 54 k-points, 1 k-point for the optics, 35 empty bands): 39 s on 4 vCPUs (Intel Xeon).", "Together these used 22 vCPU-minutes."]}}